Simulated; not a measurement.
{"formula": "MnRhGe", "space_group": "P-62m", "property": "electric field gradients and quadrupole couplings", "method": {"name": "r²SCAN", "program": "dft", "known_error": "In our tests on 74 crystals, none a known magnet or with a U, 83 quadrupole couplings lay typically 10% from the measured ones, but small ones can be far off, and in four salts with nearly degenerate d orbitals Fe's Mössbauer splittings were mostly 1.6 to 3 times too large."}, "notes": ["The gradients are for atoms at rest. Vzz is the tensor's principal value of largest size. A coupling is the size of eQVzz/h, for the isotope's tabulated quadrupole moment Q (Stone, IAEA, INDC(NDS)-0833, 2021). A site's number counts its element's sites in the structure's order.", "The gradients are those of the magnetic state, whose order, uneven filling of the orbitals or slight distortion can give a site a gradient or an asymmetry that the structure's symmetry forbids. Where it makes a site's atoms differ, the largest is given. An NQR line leaves out the hyperfine field of that order, which would split it.", "The remaining notes are on the crystal's structure and ground state.", "r²SCAN can give a metal moments that are too large, or that the real one lacks, and can choose the wrong order.", "r²SCAN's large moments on Mn made several metals' volumes over 5% too large in our tests."], "caution": "Some of these results are doubtful; see the notes after them.", "structure": {"cell": {"a": 6.509, "c": 3.624}, "sites": [["Mn", "3f", 0.4081, 0, 0], ["Rh", "3g", 0.7433, 0, 0.5], ["Ge", "1a", 0, 0, 0], ["Ge", "2d", "1/3", "2/3", 0.5]], "relaxed_in": "r²SCAN", "starting_structure": "a calculated one from the Materials Project"}, "values": {"sites": {"Mn": {"Vzz_1e21_V_per_m2": -2.13, "asymmetry": 0.44, "Vzz_axis": "at right angles to c (towards a neighbouring Ge)", "isotope": "55Mn", "quadrupole_coupling_size_MHz": 17.0, "highest_NQR_line_MHz": 4.92}, "Rh": {"Vzz_1e21_V_per_m2": -0.48, "asymmetry": 0.1}, "Ge1": {"Vzz_1e21_V_per_m2": -5.65, "asymmetry": 0.0, "isotope": "73Ge", "quadrupole_coupling_size_MHz": 26.8, "highest_NQR_line_MHz": 4.46}, "Ge2": {"Vzz_1e21_V_per_m2": 5.23, "asymmetry": 0.0, "isotope": "73Ge", "quadrupole_coupling_size_MHz": 24.8, "highest_NQR_line_MHz": 4.13}}}, "ground_state": {"method": "r²SCAN", "program": "dft", "energy_above_hull_meV_per_atom": 0, "magnetic_order": "ferromagnetic"}, "notes_on_the_results": {"notes": ["By Löwdin's projections, Mn's d orbitals hold 5.53 electrons, and dxy + dx²−y² − (dxz + dyz)/2 − dz² is −0.01, with z along the axis of Vzz. These counts move charge from anions to cations, so they compare only between sites with like neighbours, and to about 0.03 electron. A positive imbalance makes Vzz more positive, but uneven p orbitals, which aren't counted, often outweigh it.", "At Rh, Ge1 and Ge2, a coarser mesh of k-points may change the gradient by up to a quarter, or by 0.04 × 10²¹ V/m² where it is small."]}, "run_times": {"this_property": ["r²SCAN single point with electric field gradients, 2 runs (9 atoms, spin-polarised): 67 s (1,800 k-points) and 84 s (3,887 k-points) on 16 vCPUs (AMD EPYC).", "r²SCAN single point (9 atoms, 896 k-points, spin-polarised): 1.7 min on 4 vCPUs (AMD EPYC).", "Together these used 47 vCPU-minutes."]}}